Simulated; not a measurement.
{"formula": "KCmCl4", "space_group": "P-1", "property": "refractive index and optical absorption", "method": {"name": "r²SCAN+rVV10 by independent particles, moved to HSE06's gap, without excitons, local fields, phonons or spin–orbit coupling", "program": "dft", "known_error": "We have no test on magnets, and in our tests on 54 other crystals with direct gaps over 1.2 eV, it missed the refractive index measured below the gap by 3% on average."}, "notes": ["In a magnet one shift for all transitions is crude, and those within an ion's own shell, which colour many such crystals, are missing. If p, d or f levels of Cm form a band edge, spin–orbit coupling mixes them, which can brighten a weak or forbidden transition, though not one that parity forbids. r²SCAN+rVV10 misplaces the f levels of Cm, so the transitions from or to them are unreliable.", "Spin–orbit coupling, which is left out, narrows the band gap by an estimated 0.46 eV, and may move the onsets by as much.", "The onsets share the error of HSE06's gap. We have no test on such magnets, and in our tests on four magnetic dioxides of actinides HSE06 missed the measured gap by 0.3 eV on average.", "Coordinates of k are in the reciprocal axes of the conventional cell.", "The remaining notes are on the crystal's structure and ground state.", "Nearly all the compounds of Cm from which the hull is built are copies of like elements' compounds, so a missing competing phase is likelier than usual.", "The gap of a halide in r²SCAN+rVV10 is typically 25 to 35% too narrow, by our tests.", "With spin–orbit coupling a gap in r²SCAN+rVV10 is usually too narrow, so it needn't be nearer the real one than the gap without.", "r²SCAN+rVV10 can choose the wrong magnetic order, or give one to a crystal that really has none."], "structure": {"cell": {"a": 6.536, "b": 6.811, "c": 7.601, "alpha": 89.51, "beta": 91, "gamma": 80.83}, "sites": [["K", "2i", 0.2221, 0.2095, 0.0416], ["Cm", "2i", 0.2052, 0.7054, 0.4431], ["Cl", "2i", 0.0758, 0.4968, 0.7277], ["Cl", "2i", 0.0984, 0.9919, 0.6998], ["Cl", "2i", 0.3555, 0.7531, 0.1249], ["Cl", "2i", 0.4144, 0.2995, 0.4047]], "relaxed_in": "r²SCAN+rVV10", "starting_structure": "a guess, made by putting other elements into another crystal's structure, with its cell estimated from like compounds, by learned potentials and a fit to DFT's volumes"}, "values": {"refractive_index_at_long_wavelengths": 1.73, "electronic_permittivity": 2.99, "refractive_index_at_589_nm": 1.75, "refractive_index_at_589_nm_by_polarisation": {"at 26° from b": 1.73, "at 35° from a": 1.75, "along c": 1.77}, "birefringence_at_long_wavelengths": 0.031, "birefringence_at_589_nm": 0.033, "abbe_number": 49, "onset_of_direct_absorption_at_1_per_μm_eV": 6.06, "onset_above_band_gap_eV": 0.12, "onset_of_direct_absorption_at_10_per_μm_eV": 6.21, "direct_absorption_at_589_nm_per_μm": 0, "efficiency_of_an_ideal_solar_cell_0.5_μm_thick_by_direct_absorption_percent": 0.0}, "ground_state": {"method": "r²SCAN+rVV10", "program": "dft", "energy_above_hull_meV_per_atom": 28, "magnetic_order": "antiferromagnetic"}, "notes_on_the_results": {"notes": ["Every transition is moved up by 1.86 eV, which makes the least direct gap 6.01 eV, as in HSE06. The band gap in HSE06 is 5.94 eV, and without phonons nothing is absorbed between the two.", "The transition across r²SCAN+rVV10's least direct gap, at the zone-boundary point k = (0, 0, 0.5), is weak: its Kane energy 2|p|²/m is 0.01 eV, as a mean over polarisations. The first transition at that point whose mean Kane energy is 1 eV or more lies 2.47 eV higher.", "The polarisations' onsets lie close together: their spread, from where one reaches 1 per μm to where all do, is 0.05 eV.", "Up to 13 eV, the mean ε₂, smoothed by 0.1 eV, has peaks of 1.1 at 6.5 eV, 2.5 at 7.8 eV, 3.9 at 9.1 eV and 4.3 at 11.0 eV."]}, "run_times": {"this_property": ["HSE06 single point with band energies (12 atoms, 3×3×3 k-mesh, bands at 8 k-points, spin-polarised): 5.6 min on 16 vCPUs (Intel Xeon).", "r²SCAN+rVV10 single point with independent-particle optics, 2 runs (12 atoms, 120 k-points, spin-polarised): 50 s (1 k-point for the optics, 54 empty bands) and 8.5 min (84 empty bands, k·p interpolation between the k-points) on 16 vCPUs (AMD EPYC).", "Together these used 4.0 vCPU-hours."]}}